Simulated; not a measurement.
{"formula": "WB2", "space_group": "P6_3/mmc", "property": "the elastic constants, and the bulk, shear and Young's moduli", "method": {"name": "small strains, starting from the crystal as relaxed in vdW-DF2", "program": "VASP 6.6.1", "run_in": "vdW-DF2", "as_run": ["VASP strained the relaxed crystal, in vdW-DF2."], "in_general": "The cell is strained slightly along each independent direction, its atoms are relaxed, and the elastic constants are read from the stresses, in the ground state's own method and magnetic order. The moduli are Hill's means for a dense polycrystal at 0 K. They say how a perfect crystal gives at first, and nothing of when it yields or breaks. Our DFT code, VASP or ABINIT gives the forces and stresses, and our own scripts fit the constants to them. Outside our DFT code they also relax the atoms, and they correct VASP's stress for its cutoff.", "caveats": ["This compound was long called W₂B₅, but is now known to be W₂B₄."]}, "notes": ["VASP strained the relaxed crystal, in vdW-DF2."], "structure": {"cell": {"a": 3.042, "c": 14.388}, "sites": [["W", "4f", "1/3", "2/3", 0.6336], ["B", "2b", 0, 0, 0.25], ["B", "2c", "1/3", "2/3", 0.25], ["B", "4f", "1/3", "2/3", 0.0214]], "relaxed_in": "vdW-DF2", "starting_structure": "a calculated one from the Materials Project"}, "values": {"bulk_modulus_in_GPa": 288, "shear_modulus_in_GPa": 189, "Young's_modulus_in_GPa": 465}, "notes_on_the_results": {"notes": ["Elastic constants in GPa (atoms relaxed under strains of about 2%, x along a and y in the plane of a and b): C₁₁ = 537, C₁₂ = 130, C₁₃ = 178, C₃₃ = 551, C₄₄ = 181.", "A polycrystal, by Hill's mean: bulk modulus 288 GPa, shear modulus 189 GPa, Young's modulus 465 GPa, Poisson's ratio 0.23."]}, "run_times": {"this_calculation": ["The learned potential PET-OMat, finite-difference Hessian to precondition DFT's relaxation, 4 runs (12 atoms): 10 to 11 s each on 4 vCPUs (Intel Xeon), summing to 41 s.", "VASP, vdW-DF2 relaxation in a fixed cell for the elastic constants, 4 runs (12 atoms, 1,444 k-points): from 4.4 min to 11 min (both of those: 3 steps) on 16 vCPUs, summing to 33 min.", "Together these used 9.0 vCPU-hours."]}}